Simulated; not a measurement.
{"formula": "Nd3Ga3Ge2O10S3", "space_group": "P-62c", "property": "relaxed structure and ground state", "method": {"name": "optB88-vdW", "program": "VASP 6.6.1", "in_general": "The crystal is relaxed with density functional theory in VASP, a plane-wave PAW code, using optB88-vdW, a nonlocal van der Waals functional, with spin. DFT starts from a learned potential's guess (PET-MAD or PET-OMat) where that lies near the starting structure, and from the starting structure too where the guess goes far. A few collinear magnetic orders are tried wherever a moment survives, and the relaxation keeps the starting symmetry unless such an order lowers it. All this is at 0 K, for perfectly ordered crystals, without zero-point energy, spin–orbit coupling or a Hubbard U. VASP gives the energies, forces and stresses, and our own optimiser moves the atoms and the cell, with the stress corrected for the finite cutoff.", "caveats": ["Holding 4f in the core can leave false steps in formation energy against La and Lu, which keep it in the valence. We haven't measured them in optB88-vdW. A frozen 4f shell overstates the lanthanides' contraction. In our r²SCAN tests against measured cells, insulators' volumes were typically 2% too large with Pr or Nd and 1 to 2% too small with Dy to Tm, against 0.5% too large with Y, La or Lu.", "The starting structure is from Yan et al., Dalton Transactions, 2025, doi:10.1039/d5dt01100k, with one misprinted coordinate corrected.", "Our PAW files hold the 4f electrons of Nd in the core, as those of a trivalent ion, so its 4f moments and levels are left out unless a method treats that shell by name."]}, "notes": ["Nd is calculated as trivalent, with its 4f electrons held in the core, so their moment and levels are left out.", "Holding 4f in the core can leave false steps in formation energy against La and Lu, which keep it in the valence. We haven't measured them in optB88-vdW. A frozen 4f shell overstates the lanthanides' contraction. In our r²SCAN tests against measured cells, insulators' volumes were typically 2% too large with Pr or Nd and 1 to 2% too small with Dy to Tm, against 0.5% too large with Y, La or Lu."], "structure": {"cell": {"a": 10.114, "c": 7.382}, "sites": [["Nd", "6h", 0.0326, 0.3866, 0.25], ["Ga", "6g", 0.8084, 0, 0], ["Ge", "4f", "1/3", "2/3", 0.0038], ["O", "2c", "1/3", "2/3", 0.25], ["O", "6g", 0.1797, 0, 0], ["O", "12i", 0.1581, 0.502, 0.5383], ["S", "6h", 0.0219, 0.6896, 0.25]], "relaxed_in": "optB88-vdW", "starting_structure": "a measured one, from a paper's table", "before_relaxation": {"space_group": "P-62c", "cell": {"a": 10.068, "c": 7.38}, "sites": [["Nd", "6h", 0.0252, 0.3821, 0.25], ["Ga", "6g", 0.8088, 0, 0], ["Ge", "4f", "1/3", "2/3", 0.0101], ["O", "2c", "1/3", "2/3", 0.25], ["O", "6g", 0.1778, 0, 0], ["O", "12i", 0.1594, 0.5029, 0.5357], ["S", "6h", 0.0183, 0.6896, 0.25]]}}, "values": {"volume_Å3_per_atom": 15.57, "density_g_per_cm3": 5.3, "formation_energy_eV_per_atom": -2.301, "band_gap_eV": 3.0, "magnetic_order_without_4f_moments": "none"}, "notes_on_the_results": {"notes": ["Relaxed Nd₃Ga₃Ge₂O₁₀S₃: space group P-62c, 42 atoms in the primitive cell, 15.57 Å³ per atom, 5.30 g/cm³", "Neighbours: Nd has 7 O at 2.35 to 2.94 Å and 2 S at 3.12 Å [1 more S at 3.93 Å]. Ga has 2 O at 1.88 Å (114° apart) and 2 S at 2.27 Å [GaO₂S₂ tetrahedron, angles 104 to 114°]. Ge has 4 O (3 at 1.75 and 1 at 1.82 Å) [GeO₄, with angles of 100 and 117°]. O1 has 2 Ge at 1.82 Å (180° apart) and 3 Nd at 2.94 Å. O2 has 2 Ga at 1.88 Å (126° apart) and 2 Nd at 2.68 Å. O3 has 1 Ge at 1.75 Å and 2 Nd at 2.35 and 2.45 Å. S has 2 Ga at 2.27 Å (109° apart) and 2 Nd at 3.12 Å. The shortest Ga–Ga distance is 3.36 Å, Nd–Ge 3.46 Å, Nd–Ga 3.61 Å, Ge–Ge 3.63 Å and Nd–Nd 3.73 Å.", "Formation energy: −2.301 eV per atom, from double hcp Nd (space group P6_3/mmc), α-Ga (space group Cmce), Ge (space group Fd-3m), O₂ molecules and orthorhombic S₈ (space group Fddd).", "Magnetism: no moments survive from a start with parallel spins. Nd's 4f moment is left out, since its 4f electrons are held in the core.", "Band gap (optB88-vdW): 3.00 eV. Whether it is direct is left open, since the calculated cell is nearly 2 copies of a smaller one, whose bands it folds together."]}, "run_times": {"this_calculation": ["The learned potential PET-OMat, first guess at the structure, which DFT may not use (42 atoms): 10 s on 4 vCPUs (Intel Xeon).", "VASP, optB88-vdW single point, 2 runs (42 atoms): 3.8 min (12 k-points, spin-polarised, light settings) and 7.3 min (36 k-points) on 32 vCPUs.", "The learned potential PET-OMat, finite-difference Hessian to precondition DFT's relaxation (42 atoms): 14 s on 4 vCPUs (AMD EPYC).", "VASP, optB88-vdW relaxation (42 atoms, 12 k-points, 3 steps): 6.8 min on 32 vCPUs (AMD EPYC).", "VASP, optB88-vdW single point with band energies (42 atoms, 3×3×3 k-mesh, bands at 37 k-points): 9.3 min on 32 vCPUs (AMD EPYC).", "Together these used 15 vCPU-hours."]}}